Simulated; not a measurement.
{"formula": "CaMg3Ni", "space_group": "Cmmm", "property": "optical response and colour of a metal", "method": {"name": "r²SCAN", "program": "dft", "known_error": "In our tests on 21 metals, its reflectance near 633 nm missed the measured one by 4 percentage points in the median, but by 19 to 28 in copper, TiN and AuAl₂, and in an earlier test by 38 in VN."}, "notes": ["The spectrum is that of independent particles, without local fields or spin–orbit coupling. The free electrons' damping isn't calculated, but taken as 0.1 eV. The transitions between bands are smeared by 0.1 eV, and their lifetimes, which would smooth peaks and dips, are left out.", "A reflectance is a flat surface's at normal incidence, and the colour is that of its mirror reflection in daylight. They and ε are means over polarisations. The film is free-standing and has that mean ε, and the sunlight is AM1.5G. The sphere is far smaller than the wavelength, and a value for a range is a mean over photon energy.", "The lowest plasmon is taken as the first energy at which ε₁ rises through zero with an ε₂ under 2, or under 5 if that zero is sharp. The strongest peak of energy loss can lie far higher. Over 8 eV ε₁ often grazes zero, so the plasmon can be many eV wide, and another zero could have counted. Its energy hasn't been tested against measurement."], "structure": {"cell": {"a": 8.453, "b": 12.591, "c": 4.172}, "sites": [["Ca", "4i", 0, 0.2957, 0], ["Mg", "2a", 0, 0, 0], ["Mg", "2c", 0.5, 0, 0.5], ["Mg", "8q", 0.199, 0.1201, 0.5], ["Ni", "4g", 0.3161, 0, 0]], "relaxed_in": "r²SCAN", "starting_structure": "a calculated one from the Alexandria database"}, "values": {"unscreened_plasma_energy_of_free_electrons_eV": 4.89, "least_unscreened_plasma_energy_over_polarisations_eV": 4.48, "polarisation_of_plasmon_and_onset": "along c", "lowest_plasmon_eV": 10.28, "interband_onset_eV": null, "reflectance_percent": {"450 nm": 67, "550 nm": 68, "633 nm": 69, "650 nm": 68}, "permittivity_at_633_nm": {"ε1": -13, "ε2": 16}, "interband_ε2": {"0.5 eV": 77, "0.75 eV": 39, "1 eV": 29, "1.25 eV": 19, "1.5 eV": 17, "2 eV": 15, "3 eV": 6.0, "5 eV": 2.4}, "plasmonic_quality_−ε1/ε2_at_633_nm": 0.77, "colour_CIELAB": {"L*": 86, "a*": -1, "b*": 1, "C*": 1}, "sunlight_absorbed_by_an_opaque_piece_percent": 29, "daylight_through_a_10_nm_film_percent": 29, "width_of_hyperbolic_range_eV": 0.0, "absorption_of_a_small_sphere_in_water_um2_per_um3": {"400 to 700 nm": 21, "700 to 1350 nm": 5.1}, "mean_interband_ε2_from_800_to_2500_nm": 32}, "ground_state": {"method": "r²SCAN", "program": "dft", "energy_above_hull_meV_per_atom": 43, "magnetic_order": "none"}, "notes_on_the_results": {"notes": ["The free electrons' plasma energy is 4.89 eV (5.0 along a, 4.5 along b and 5.1 along c). The plasmon is given for light polarised along c, where the crystal conducts best. With the transitions between bands, the lowest plasmon lies at 10.28 eV, where that polarisation's ε₁ rises through zero and ε₂, with the free electrons' part, is 0.50.", "For light polarised along c, the ε₂ of the transitions between bands is already over 1 at 0.3 eV, the lowest energy that is looked at, so no onset is given. A clear window, in which it stays under 1 just above the plasmon, is looked for only where the plasmon lies under 5 eV.", "At 633 nm, depending on the polarisation, it reflects 68% along a, 67% along b and 71% along c, a contrast of 4 points.", "The absorption of a small sphere of it in water has no strong, clear peak between 0.5 and 5 eV, but rises to 179 μm² per μm³ by 5 eV. The sphere's plasmon needs ε₁ near −3.5 and a small ε₂."]}, "run_times": {"this_property": ["r²SCAN single point with independent-particle optics (10 atoms, 288 k-points, 144-point k-mesh for the optics, 144 bands, k·p interpolation between the k-points): 94 s on 4 vCPUs (AMD EPYC)."]}}